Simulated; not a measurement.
{"step": "CH2C(O)CHC(C)O* → CH2C(CH)O* + CCO*", "face": "Ru(0001)", "about": "Part of a network of reactions for the thermal atomic layer deposition of Ru on itself. The slab was cut from the crystal at rev-vdW-DF2's lattice (a = 2.711, c = 4.276 Å), and is 6.4 Å thick, with its lowest 50% of atoms held. In rev-vdW-DF2's tests of this slab with Cl, CO and an adatom, a finer k-mesh than the energies' moved an energy of adsorption by up to 0.01 eV (0.5%), a wider cell (where the site was the same) by 0.01 eV (0.6%), and more held layers by 0.07 eV (3.3%), where the percentages are of those energies' mean size.", "method": "Plane-wave PAW DFT in our DFT code. rev-vdW-DF2 made the structures and vibrations, from starts that learned potentials proposed, and r²SCAN+rVV10, optB88-vdW and RPBE are single points on those structures. optB88-vdW is close kin to rev-vdW-DF2, so their agreement shows little, and RPBE has no dispersion, so it binds large fragments too weakly. A star marks what is adsorbed. Each fragment is alone in its cell on a clean face, where a film that grows is crowded and rough. Energies are electronic, with no zero-point energy unless they say so. The slab is Ru64, with its lowest 32 atoms held, in a cell of 1.02 nm² by 22.5 Å, with a dipole correction. Its k-mesh is 2×2 shifted for structures and 3×3 shifted for energies, which are extrapolated from a Gaussian smearing of 0.2 eV. Each energy had a search for lower electronic states. rev-vdW-DF2's also tested for a magnet, and the other methods have spin only where it found one. Wavenumbers are with the slab held still, so by the reduced mass the stretch of a bond to one of its atoms is too low, by up to about half where that atom is much the lighter. Reactants and products are each at their lowest found, and apart, from runs that aren't among those timed here. Atoms count as bonded within 1.22 times the sum of their covalent radii plus 0.1 Å, and hollows of different stacking aren't told apart.", "search": "The learned potential PET-MAD began 18 scans and 40 guesses with the bonds half made, and refined the lowest, which it also tried at 24 other places. Another learned potential climbed from 32 copies of the lowest tops. DFT tried 4 of the lowest paths, and a lower one may exist. Moves between sites and conformers are taken to be faster than the step. One calculator jumped between all these structures, which is the likely cause of any warning on its trajectory's energy.", "known_errors": ["Against 15 barriers of small molecules on Ru, Rh, Ir and NiAl, derived from measurements (three are those of functionals that match molecular beams, one of them RPBE), the mean absolute error was 0.41 eV (46% of the mean size) in rev-vdW-DF2, 0.50 (55%) in r²SCAN+rVV10, 0.35 (39%) in optB88-vdW and 0.16 (18%) in RPBE. On average rev-vdW-DF2 put the 7 from the gas 0.56 eV (77%) too low, the 5 splittings on the surface 0.29 eV (31%) too low and the 3 recombinations 0.28 eV (22%) too high. In rev-vdW-DF2, 29 differences between them of over 0.2 eV (0.87 on average) were 58% off, and 86% had the right sign. So rev-vdW-DF2 missed our pass mark (0.2 eV and 25%, with differences under 50% off and 85% right in sign). RPBE met it. Trends between faces are barely tested. No measured case had a halogen, a precursor or a large ligand, or was on Mo or a silicide.", "A random 162 steps were searched again on PET-MAD alone, about three times as hard and from another seed. In rev-vdW-DF2 its top was over 0.1 eV lower (about 14% of a typical barrier) in 24, and that much higher in 11. Only 10 of the lower ones were converged saddles that lead to the products, and those were at most 0.5 eV lower.", "As a test of the program alone, VASP made r²SCAN+rVV10 single points on the same structures for 1099 steps of smaller fragments without spin. Its barriers differed from our DFT code's by a mean 0.004 eV (0.6% of their mean size), and by at most 0.03."], "outcome": "The top is a saddle that was converged on DFT's forces, with a negative curvature along its mode. DFT relaxations from its two sides gave the structures before and after it. Those could stop at 0.05 eV/Å, so either may be a shelf and no true minimum.", "top_above_the_reactants_eV": {"rev-vdW-DF2": 0.92, "r²SCAN+rVV10": 1.06, "optB88-vdW": 0.91, "RPBE": 0.66, "range": "0.40 eV, 45% of their mean size (0.15 eV without RPBE)"}, "reaction_energy_eV": {"rev-vdW-DF2": 0.13, "r²SCAN+rVV10": 0.21, "optB88-vdW": 0.12, "RPBE": -0.25, "range": "0.46 eV, 259% of their mean size (0.09 eV without RPBE)", "signs": "differ, but only by RPBE's"}, "rates": {"about": "By transition-state theory, at kT/h over the highest in free energy of the top and the two sides, with no tunnelling, diffusion or count of equivalent paths. Where two fragments meet, a constant is per site, and is to be multiplied by both coverages. The adsorbate's atoms vibrate harmonically on a rigid slab, with imaginary modes and those under 50 cm⁻¹ raised to that, which understates the entropy of what is loosely bound.", "°C": [200, 300, 400], "forward": {"rev-vdW-DF2_zero_point_change_to_the_top_eV": -0.09, "rev-vdW-DF2_prefactor_over_the_top_at_300_°C_per_s": "1.1e+14", "log10_rate_constant_per_s": {"rev-vdW-DF2": [5.1, 6.7, 7.9], "r²SCAN+rVV10": [3.6, 5.5, 6.9], "optB88-vdW": [5.2, 6.8, 8.0], "RPBE": [7.9, 9.1, 9.9], "range": [4.3, 3.6, 3.0], "range_without_RPBE": [1.6, 1.3, 1.1]}}, "backward": {"rev-vdW-DF2_zero_point_change_to_the_top_eV": 0.0, "rev-vdW-DF2_prefactor_over_the_top_at_300_°C_per_s": "2.2e+12", "log10_rate_constant_per_s": {"rev-vdW-DF2": [3.9, 5.4, 6.4], "r²SCAN+rVV10": [3.2, 4.8, 5.9], "optB88-vdW": [3.9, 5.4, 6.4], "RPBE": [2.7, 4.4, 5.6], "range": [1.2, 1.0, 0.8], "range_without_RPBE": [0.7, 0.6, 0.5]}}}, "in_rev-vdW-DF2": {"apart": {"CH2C(O)CHC(C)O*": "C to 3 Ru; C to 1 Ru (×3); O to 1 Ru (×2)", "CH2C(CH)O*": "C to 3 Ru; C to 1 Ru (×2); O to 1 Ru", "CCO*": "C to 3 Ru"}, "along_the_path": {"before": {"eV_against_the_top_on_the_structures_mesh": -0.76, "parting_C2–C4_Å": 1.51, "bonded": "C to 3 Ru; C to 1 Ru (×2); O to 1 Ru"}, "top": {"eV_against_the_top_on_the_structures_mesh": 0.0, "parting_C2–C4_Å": 1.93, "bonded": "C to 3 Ru; C to 2 Ru; C to 1 Ru (×2); O to 1 Ru"}, "after": {"eV_against_the_top_on_the_structures_mesh": -0.74, "parting_C2–C4_Å": 3.16, "bonded": "C to 3 Ru; C to 2 Ru; C to 1 Ru (×2); O to 1 Ru"}}, "at_the_top": {"bonds_to_the_slab_Å": {"C1–Ru(s)": [2.03, 2.03, 2.06], "C4–Ru(s)": [2.11, 2.41], "C6–Ru(s)": [2.24], "C7–Ru(s)": [2.26], "O10–Ru(s)": [2.04]}, "own_bonds_Å": {"C1–C2": 1.41, "C2–O3": 1.19, "C4–C6": 1.46, "C6–C7": 1.44, "C6–O10": 1.33}, "bader_charge_e": -1.25, "bader_charges_e": {"C1": -0.47, "C2": 1.0, "O3": -1.05, "C4": -0.29, "C6": 0.59, "C7": -0.17, "O10": -1.03}, "work_function_eV": {"clean": 5.3, "with_it": 5.33}, "d_band_centre_of_the_bonded_atoms_when_clean_eV": -1.46, "largest_move_of_a_slab_atom_Å": 0.18, "wavenumbers_cm-1": "471i 58 89 114 164 241 277 324 376 385 421 499 549 557 634 640 693 833 879 895 943 1036 1085 1246 1275 1409 1808 2976 2990 3086", "structure_Å": "C1 0.00 0.00 1.27; C2 -0.02 0.74 2.47; O3 0.14 0.70 3.64; C4 -0.35 2.56 1.89; H5 0.38 3.13 2.49; C6 -1.76 2.84 2.11; C7 -2.19 4.20 2.26; H8 -1.53 4.91 2.77; H9 -3.26 4.36 2.46; O10 -2.65 1.85 2.02; Ru(s) -1.42 -0.82 0.07; Ru(s) 1.42 -0.81 0.07; Ru(s) 0.04 1.65 0.03; Ru(s) -1.36 3.91 0.18; Ru(s) -2.76 1.56 0.01"}}, "run_times": ["a search for a fragment's poses with the learned potential PET-MAD (74 atoms): 269 s on 16 vCPUs (AMD EPYC).", "a search for a step's saddles with the learned potential PET-MAD (74 atoms): 1,273 s on 16 vCPUs (AMD EPYC).", "rev-vdW-DF2 search for a saddle and its ends in our DFT code, with the learned potential PET-MAD choosing the steps, 2 runs (74 atoms): 410 to 679 s each on 16 vCPUs (AMD EPYC).", "rev-vdW-DF2 relaxation of a slab in our DFT code (64 atoms): 29 s on 16 vCPUs (AMD EPYC).", "rev-vdW-DF2 single point on a slab in our DFT code, with a search for lower electronic states, 3 runs (64 to 74 atoms): 16 to 321 s each on 16 vCPUs (AMD EPYC).", "r²SCAN+rVV10 single point on a slab in our DFT code, with a search for lower electronic states, 2 runs (64 to 74 atoms): 130 to 189 s each on 16 vCPUs (AMD EPYC).", "optB88-vdW single point on a slab in our DFT code, with a search for lower electronic states, 2 runs (64 to 74 atoms): 32 to 44 s each on 16 vCPUs (AMD EPYC).", "RPBE single point on a slab in our DFT code, with a search for lower electronic states, 2 runs (64 to 74 atoms): 24 to 50 s each on 16 vCPUs (AMD EPYC).", "searches for saddles and their ends with a learned potential, and not DFT (74 atoms): 5 s on one shared H100.", "rev-vdW-DF2 force constants of an adsorbate by finite differences in our DFT code, 2 runs (74 atoms): 482 to 620 s each on 16 vCPUs (AMD EPYC)."]}